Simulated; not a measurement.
{"formula": "ZrSi2", "space_group": "Cmcm", "property": "formation and cohesive energy", "units": {"formation energy": "eV per atom", "cohesive energy": "eV per atom"}, "notes": ["The measured volume is a single paper's, mostly at room temperature, and other papers' can differ from it by 1 or 2%.", "These energies are for 0 K, without zero-point motion, and without spin–orbit coupling unless their method names it.", "The starting structure is a measured one from the Crystallography Open Database, with 6 atoms in the primitive cell.", "A method without structure_from relaxed the crystal itself. Its time sums all of its runs on this crystal, with any search of magnetic orders. A method with structure_from starts from that ground state, whose runs its time leaves out, and so does one with relaxed_again_from, which then relaxes the crystal by its own method. Runs on elements and free atoms, which many crystals share, are mostly left out too. Machines differ, so like runs' times can differ severalfold. K-points are counted before symmetry."], "calculated": {"learned potentials": [{"method": "MACE-MPA-0 (a learned potential that was trained on PBE), at its own relaxed structure and not DFT's", "program": "UPET 0.3.1; MACE 0.3.16; ASE 3.30", "values": {"formation energy": -0.659}, "vCPU_hours": 0.17, "longest_run": "The learned potentials MACE-MPA-0, PET-MAD, PET-OMat and PET-OMATPES, relaxation in each (6 atoms): 25 s on 4 vCPUs (Intel Xeon)", "time_is_shared_with": ["PET-MAD", "PET-OMATPES", "PET-OMat"]}, {"method": "PET-MAD (a learned potential that was trained on r²SCAN), at its own relaxed structure and not DFT's", "program": "UPET 0.3.1; MACE 0.3.16; ASE 3.30", "values": {"formation energy": -0.661}, "vCPU_hours": 0.17, "longest_run": "The learned potentials MACE-MPA-0, PET-MAD, PET-OMat and PET-OMATPES, relaxation in each (6 atoms): 25 s on 4 vCPUs (Intel Xeon)", "time_is_shared_with": ["PET-OMATPES", "PET-OMat", "MACE-MPA-0"]}, {"method": "PET-OMat (a learned potential that was trained on PBE), at its own relaxed structure and not DFT's", "program": "UPET 0.3.1; MACE 0.3.16; ASE 3.30", "values": {"formation energy": -0.646}, "vCPU_hours": 0.17, "longest_run": "The learned potentials MACE-MPA-0, PET-MAD, PET-OMat and PET-OMATPES, relaxation in each (6 atoms): 25 s on 4 vCPUs (Intel Xeon)", "time_is_shared_with": ["PET-MAD", "PET-OMATPES", "MACE-MPA-0"]}, {"method": "PET-OMATPES (a learned potential that was trained on r²SCAN), at its own relaxed structure and not DFT's", "program": "UPET 0.3.1; MACE 0.3.16; ASE 3.30", "values": {"formation energy": -0.665}, "vCPU_hours": 0.17, "longest_run": "The learned potentials MACE-MPA-0, PET-MAD, PET-OMat and PET-OMATPES, relaxation in each (6 atoms): 25 s on 4 vCPUs (Intel Xeon)", "time_is_shared_with": ["PET-MAD", "PET-OMat", "MACE-MPA-0"]}], "the local density approximation": [{"method": "LDA", "program": "our DFT code", "notes": ["Its PAW files were made for PBE, and in tests two programs' LDA formation energies typically differed by 0.01 eV per atom, and by 0.02 in oxides."], "values": {"formation energy": -0.755}, "volume_above_measured_percent": -4.1, "vCPU_hours": 0.12, "longest_run": "Our DFT code, LDA relaxation (6 atoms, 384 k-points, 6 steps): 22 s on 4 vCPUs (Intel Xeon)"}], "GGAs": [{"method": "BLYP", "program": "our DFT code", "values": {"formation energy": -0.421}, "volume_above_measured_percent": 6.4, "vCPU_hours": 0.11, "longest_run": "Our DFT code, BLYP relaxation (6 atoms, 384 k-points, 7 steps): 14 s on 4 vCPUs (AMD EPYC)"}, {"method": "PBE", "program": "VASP 6.6.1", "values": {"formation energy": -0.665}, "volume_above_measured_percent": 0.6}, {"method": "PBE", "program": "our DFT code", "values": {"formation energy": -0.664}, "volume_above_measured_percent": 0.5, "vCPU_hours": 0.13, "longest_run": "Our DFT code, PBE relaxation (6 atoms, 384 k-points, 7 steps): 26 s on 4 vCPUs (Intel Xeon)"}, {"method": "PBEsol", "program": "our DFT code", "values": {"formation energy": -0.76}, "volume_above_measured_percent": -2.4, "vCPU_hours": 0.1, "longest_run": "Our DFT code, PBEsol relaxation (6 atoms, 384 k-points, 6 steps): 24 s on 4 vCPUs (Intel Xeon)"}, {"method": "PBEsol", "program": "VASP 6.6.1", "values": {"formation energy": -0.762}, "volume_above_measured_percent": -2.3}, {"method": "revPBE", "program": "our DFT code", "values": {"formation energy": -0.639}, "volume_above_measured_percent": 1.8, "vCPU_hours": 0.1, "longest_run": "Our DFT code, revPBE relaxation (6 atoms, 384 k-points, 7 steps): 13 s on 4 vCPUs (AMD EPYC)"}, {"method": "RPBE", "program": "our DFT code", "values": {"formation energy": -0.628}, "volume_above_measured_percent": 2.2, "vCPU_hours": 0.1, "longest_run": "Our DFT code, RPBE relaxation (6 atoms, 384 k-points, 6 steps): 12 s on 4 vCPUs (AMD EPYC)"}], "GGAs with dispersion forces": [{"method": "BEEF-vdW", "program": "VASP 6.6.1", "values": {"formation energy": -0.634}, "volume_above_measured_percent": 0.2}, {"method": "optB86b-vdW", "program": "VASP 6.6.1", "values": {"formation energy": -0.681}, "volume_above_measured_percent": 0.0}, {"method": "optB88-vdW", "program": "VASP 6.6.1", "values": {"formation energy": -0.592}, "volume_above_measured_percent": 1.9}, {"method": "PBE+D3", "program": "our DFT code", "values": {"formation energy": -0.768}, "volume_above_measured_percent": -3.2, "vCPU_hours": 0.082, "longest_run": "Our DFT code, PBE+D3 relaxation (6 atoms, 384 k-points, 6 steps): 12 s on 4 vCPUs (AMD EPYC)"}, {"method": "rev-vdW-DF2", "program": "VASP 6.6.1", "values": {"formation energy": -0.675}, "volume_above_measured_percent": 0.1}, {"method": "revPBE+D3", "program": "our DFT code", "values": {"formation energy": -0.841}, "volume_above_measured_percent": -5.4, "vCPU_hours": 0.091, "longest_run": "Our DFT code, revPBE+D3 relaxation (6 atoms, 384 k-points, 6 steps): 12 s on 4 vCPUs (AMD EPYC)"}, {"method": "rVV10", "program": "VASP 6.6.1", "values": {"formation energy": -0.54}, "volume_above_measured_percent": 2.4}, {"method": "vdW-DF-cx", "program": "VASP 6.6.1", "values": {"formation energy": -0.731}, "volume_above_measured_percent": -1.1}, {"method": "vdW-DF2", "program": "VASP 6.6.1", "values": {"formation energy": -0.34}, "volume_above_measured_percent": 8.2}, {"method": "vdW-DF3-opt2", "program": "VASP 6.6.1", "values": {"formation energy": -0.685}, "volume_above_measured_percent": -0.3}, {"method": "BEEF-vdW, with its ensemble's spread", "program": "VASP 6.6.1", "relaxed_again_from": "r²SCAN", "uncertainty_of_the_calculation": {"formation energy": 0.18}, "values": {"formation energy": -0.634}}], "meta-GGAs": [{"method": "LAK", "program": "VASP 6.6.1", "values": {"formation energy": -0.549}, "volume_above_measured_percent": 2.2}, {"method": "MS2", "program": "VASP 6.6.1", "values": {"formation energy": -0.562}, "volume_above_measured_percent": -0.6}, {"method": "OFR2", "program": "VASP 6.6.1", "notes": ["In our tests this functional took one or more elements, which it isn't run on, to energies that seem too low by over 0.1 eV per atom. A compound could do the same."], "values": {"formation energy": -0.652}, "volume_above_measured_percent": -0.5}, {"method": "revTPSS", "program": "VASP 6.6.1", "notes": ["In our tests this functional took one or more elements, which it isn't run on, to energies that seem too low by over 0.1 eV per atom. A compound could do the same."], "values": {"formation energy": -0.795}, "volume_above_measured_percent": -2.0}, {"method": "r²SCAN", "program": "our DFT code", "notes": ["Its formation energy is from ω-Zr (space group P6/mmm, lower in r²SCAN than its usual form) and Si (space group Fd-3m)."], "values": {"formation energy": -0.658, "cohesive energy": 5.67}, "volume_above_measured_percent": 0.2, "vCPU_hours": 0.21, "longest_run": "Our DFT code, r²SCAN single point (6 atoms, 320 k-points, spin-polarised, light settings): 50 s on 4 vCPUs (Intel Xeon)"}, {"method": "r²SCAN", "program": "VASP 6.6.1", "notes": ["Its formation energy is from ω-Zr (space group P6/mmm, lower in r²SCAN than its usual form) and Si (space group Fd-3m)."], "values": {"formation energy": -0.655, "cohesive energy": 5.66}, "volume_above_measured_percent": 0.3}, {"method": "r²SCAN", "program": "ABINIT 10.8.3", "notes": ["Its formation energy is from ω-Zr (space group P6/mmm, lower in r²SCAN than its usual form) and Si (space group Fd-3m)."], "values": {"formation energy": -0.657}, "volume_above_measured_percent": 0.2}, {"method": "r²SCAN+D3", "program": "our DFT code", "values": {"formation energy": -0.704}, "volume_above_measured_percent": -1.5, "vCPU_hours": 0.18, "longest_run": "Our DFT code, r²SCAN+D3 relaxation (6 atoms, 384 k-points, 6 steps): 20 s on 4 vCPUs (AMD EPYC)"}, {"method": "r²SCAN+D4", "program": "our DFT code", "values": {"formation energy": -0.681}, "volume_above_measured_percent": -0.7, "vCPU_hours": 0.17, "longest_run": "Our DFT code, r²SCAN+D4 relaxation (6 atoms, 384 k-points, 6 steps): 21 s on 4 vCPUs (AMD EPYC)"}, {"method": "r²SCAN+rVV10", "program": "our DFT code", "values": {"formation energy": -0.684, "cohesive energy": 5.89}, "volume_above_measured_percent": -0.4, "vCPU_hours": 0.24, "longest_run": "Our DFT code, r²SCAN+rVV10 relaxation (6 atoms, 896 k-points, 4 steps): 21 s on 16 vCPUs (Intel Xeon)", "notes_on_the_results": {"notes": ["Its formation energy is from ω-Zr (space group P6/mmm, lower in r²SCAN+rVV10 than its usual form) and Si (space group Fd-3m)."]}}, {"method": "r²SCAN-L", "program": "VASP 6.6.1", "notes": ["In our tests this functional took one or more elements, which it isn't run on, to energies that seem too low by over 0.1 eV per atom. A compound could do the same."], "values": {"formation energy": -0.579}, "volume_above_measured_percent": 0.6}, {"method": "SCAN", "program": "VASP 6.6.1", "values": {"formation energy": -0.64}, "volume_above_measured_percent": -0.1}], "hybrid functionals": [{"method": "B3LYP", "program": "our DFT code", "values": {"formation energy": -0.469}, "volume_above_measured_percent": 3.5, "vCPU_hours": 1.2, "longest_run": "Our DFT code, B3LYP relaxation (6 atoms, 189 k-points, 6 steps): 3.8 min on 16 vCPUs (Intel Xeon)"}, {"method": "HSE06", "program": "our DFT code", "values": {"formation energy": -0.707}, "volume_above_measured_percent": -1.0, "vCPU_hours": 1.0, "longest_run": "Our DFT code, HSE06 relaxation (6 atoms, 189 k-points, 5 steps): 3.1 min on 16 vCPUs (Intel Xeon)"}, {"method": "HSE06", "program": "VASP 6.6.1", "values": {"formation energy": -0.706}, "volume_above_measured_percent": -1.1}, {"method": "HSE06+D3", "program": "our DFT code", "values": {"formation energy": -0.834}, "volume_above_measured_percent": -5.6, "vCPU_hours": 1.1, "longest_run": "Our DFT code, HSE06+D3 relaxation (6 atoms, 189 k-points, 6 steps): 3.2 min on 16 vCPUs (AMD EPYC)"}, {"method": "HSEsol", "program": "our DFT code", "values": {"formation energy": -0.76}, "volume_above_measured_percent": -2.8, "vCPU_hours": 0.57, "longest_run": "Our DFT code, HSEsol relaxation (6 atoms, 189 k-points, 5 steps): 88 s on 16 vCPUs (AMD EPYC)"}, {"method": "PBE0", "program": "our DFT code", "values": {"formation energy": -0.705}, "volume_above_measured_percent": -1.2, "vCPU_hours": 0.88, "longest_run": "Our DFT code, PBE0 relaxation (6 atoms, 189 k-points, 6 steps): 2.6 min on 16 vCPUs (AMD EPYC)"}, {"method": "r²SCAN0", "program": "our DFT code", "values": {"formation energy": -0.701}, "volume_above_measured_percent": -1.3, "vCPU_hours": 2.3, "longest_run": "Our DFT code, r²SCAN0 relaxation (6 atoms, 189 k-points, 7 steps): 8.0 min on 16 vCPUs (Intel Xeon)"}, {"method": "r²SCANh", "program": "our DFT code", "values": {"formation energy": -0.677}, "volume_above_measured_percent": -0.4, "vCPU_hours": 1.2, "longest_run": "Our DFT code, r²SCANh relaxation (6 atoms, 189 k-points, 4 steps): 3.8 min on 16 vCPUs (Intel Xeon)"}], "the RPA": [{"method": "RPA", "program": "VASP 6.6.1", "structure_from": "r²SCAN", "qualified_as": {"formation energy": "from hcp Zr"}, "uncertainty_of_the_calculation": {"formation energy": 0.03, "cohesive energy": 0.1}, "notes": ["The RPA's orbitals, r²SCAN's and not PBEsol's, were chosen here partly because they matched measured energies and volumes slightly better, in tests that may have included this crystal."], "values": {"formation energy": -0.62, "cohesive energy": 5.58}}]}, "without_a_value": [{"methods": ["AM05 in VASP"], "why": "It gave no result. The electrons did not reach self-consistency."}, {"methods": ["AFQMC on cohesion, on r²SCAN in our DFT code"], "why": "Our set-up doesn't run it: As it's set up here, AFQMC walks closed shells at one k-point, so it takes only an insulator without moments, and this crystal isn't one."}, {"methods": ["diffusion Monte Carlo on cohesion, on r²SCAN in our DFT code"], "why": "Our set-up doesn't run it: As it's set up here, diffusion Monte Carlo takes only an insulator without moments, and this crystal isn't one."}]}